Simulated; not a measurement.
{"formula": "Mg2Fe3Ge", "space_group": "P6_3/mmc", "property": "magnetocrystalline anisotropy and orbital moments", "method": {"name": "r²SCAN with spin–orbit coupling, in the projected form, by second variation, summed by tetrahedra, without the spins' canting", "program": "dft", "known_error": "On 20 ferromagnetic metals in our tests, given their measured structures and orders, it had the measured easy direction for 16 and the anisotropy constant within a factor of two for 10, but another order can reverse its sign. r²SCAN has no unique form for spins that can tilt. On 60 random magnets with small cells, in the DFT code but with smearing, older PAW data and coarser k-meshes, the spin–orbit part in its multicollinear form, which we trust less, differed from the projected form's by a median of 21%, and had the other sign for 6."}, "notes": ["The anisotropy is for 0 K, and includes the dipolar energy. We haven't tested the orbital moments against measurements.", "The remaining notes are on the crystal's structure and ground state.", "r²SCAN puts the magnetic metals Cr, Fe and Co too low in energy beside many of their compounds, so one that has been made can seem unstable, most of all where that element is among its competing phases.", "r²SCAN can give a metal moments that are too large, or that the real one lacks, and can choose the wrong order."], "structure": {"cell": {"a": 5.05, "c": 8.157}, "sites": [["Mg", "4f", "1/3", "2/3", 0.0626], ["Fe", "6h", 0.8344, 0.6688, 0.25], ["Ge", "2a", 0, 0, 0]], "relaxed_in": "r²SCAN", "starting_structure": "a calculated one from the Alexandria database"}, "values": {"anisotropy_constant_MJ_per_m3": -1.97, "anisotropy_energy_meV_per_magnetic_atom": -0.37, "easy_plane_at_right_angles_to": "c", "direction_is_clear_of_the_k_point_error": true, "orbital_moments_μB": {"spins along c": {"Fe": 0.048}, "spins along a": {"Fe": 0.061}}}, "ground_state": {"method": "r²SCAN", "program": "dft", "energy_above_hull_meV_per_atom": 146, "magnetic_order": "antiferromagnetic"}, "notes_on_the_results": {"notes": ["In the calculated order, spins are parallel out to 2.54 Å, and opposed in all of the Fe–Fe pairs at 4.33 Å and in none at 4.37 Å. The real crystal's pattern can be another.", "Spin–orbit coupling is added to the collinear state by second variation. In r²SCAN the spin moments within atomic spheres are Fe ±2.75 μB.", "The spins lie in the plane at right angles to c. Along c they cost 0.369 meV per magnetic atom more, so K = −1.97 MJ/m³, to within about 0.02 from the k-points and how they are summed.", "In meV per magnetic atom, the energy along a less that along c is made of −0.222 from spin–orbit coupling in second variation with smearing, −0.007 from removing the smearing and −0.140 from the dipolar fields between the atoms (without a sample's shape). Half the change in each element's spin–orbit energy is Mg −0.003, Fe −0.182, Ge −0.036. That splits what two elements cause together equally between them, and would add up to the first part if second order were exact.", "Orbital moments are means over a site's atoms, projected on orthogonalised (Löwdin) atomic orbitals, in second variation, and positive where parallel to the atom's spin.", "The dipolar part is summed over the spin density of the run without spin–orbit coupling. It leaves out each atom's field on itself, taking an atom to be all the points that lie nearest to it.", "In its projected form, r²SCAN sees the spin density only along the direction that is being tested, so a tilt of the spins away from that direction has no exchange field. Symmetry lets the spins cant when they lie along some of these directions. The projected form leaves out the energy of that canting, which can exceed the whole anisotropy, and reverse its sign.", "The finest k-mesh has 2,560 points. The directions' energies are summed on it by tetrahedra, which have no smearing but converge more slowly with the k-mesh. The density, the spin and orbital moments and the elements' shares have a Gaussian smearing of 0.1 eV. The PAW data and the cutoff, of 561 eV, are the defaults of the DFT code."]}, "run_times": {"this_property": ["r²SCAN single point (12 atoms, 320 k-points, spin-polarised): 75 s on 4 vCPUs (Intel Xeon).", "NumPy and SciPy, dipolar sum over the spin density: 16 s on 4 vCPUs (Intel Xeon).", "r²SCAN single point with force-theorem magnetic anisotropy, continued from the converged state (12 atoms, 320 k-points, 2,560-point k-mesh for the non-self-consistent bands, spin-polarised): 13 min on 4 vCPUs (Intel Xeon).", "Together these used 59 vCPU-minutes."]}}